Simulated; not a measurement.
{"formula": "Pd2Si", "space_group": "P-62m", "property": "sound speeds, the Debye temperature, and rough estimates of the thermal conductivity", "method": {"name": "Christoffel's equation for sound, starting from the crystal as relaxed in revPBE+D3", "program": "dft", "run_in": "revPBE+D3", "by_quantity": ["Debye temperature, longitudinal speed of sound, transverse speed of sound: revPBE+D3, from the elastic constants"], "in_general": "The elastic constants, from strained cells in the ground state's own method, give the speeds and the Debye temperature. Cahill's model gives the conductivity of a glass, and Slack's formula a rough one for the crystal, with no scattering calculated and the anharmonicity guessed from Poisson's ratio. In our test on 51 measured crystals, with r²SCAN's elastic constants, Slack's was typically off by a factor of 2.6, either way. The ground state's own program gives the stresses. Our own scripts fit the elastic constants to them, and apply the published formulas."}, "values": {"longitudinal_sound_speed_of_a_polycrystal_in_km/s": 5.48, "shear_sound_speed_of_a_polycrystal_in_km/s": 2.55, "Debye_mean_of_the_sound_speeds_in_km/s": 2.79, "highest_sound_speed_in_any_direction_in_km/s": 5.97, "lowest_sound_speed_in_any_direction_in_km/s": 1.73, "acoustic_impedance_of_a_polycrystal_in_MRayl": 53.8, "Debye_temperature_from_the_elastic_constants_in_K": 348, "least_lattice_thermal_conductivity_at_300_K_by_Cahill's_model_in_W/(m_K)": 0.91, "lattice_thermal_conductivity_at_300_K_by_Slack's_formula_in_W/(m_K)": null}, "structure": {"cell": {"a": 6.45, "c": 3.396}, "sites": [["Pd", "3f", 0.3944, 0, 0], ["Pd", "3g", 0.7347, 0, 0.5], ["Si", "1a", 0, 0, 0], ["Si", "2d", "1/3", "2/3", 0.5]], "relaxed_in": "revPBE+D3", "starting_structure": "a measured one from the Crystallography Open Database"}, "notes_on_the_results": {"notes": ["Sound, from the elastic constants by the DFT code's revPBE+D3: in a polycrystal 5.48 km/s lengthwise and 2.55 in shear, from a bulk modulus of 210 GPa, a shear modulus of 63.6 GPa and a density of 9.81 g/cm³. Its acoustic impedance is 53.8 MRayl.", "The three waves' speeds in km/s are 5.42, 3.56 and 2.35 along a; 4.71, 3.56 and 3.56 along c. Over all directions they range from 1.73 to 5.97.", "Debye temperature: 348 K, from a mean speed of 2.79 km/s, which is over the single crystal's directions and weights the slowest waves most.", "Cahill's model gives 0.91 W/(m K) at 300 K for the conductivity that its lattice would have as a glass, which is roughly the least that it could have.", "In revPBE+D3 it is a metal, whose electrons carry and scatter heat, so Slack's estimate is left out."]}, "run_times": {"this_calculation": ["revPBE+D3 relaxation in a fixed cell for the elastic constants, 4 runs (9 atoms, 2,420 k-points): from 18 s (3 steps) to 2.9 min (5 steps) on 16 vCPUs, summing to 5.1 min."]}}